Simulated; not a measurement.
{"formula": "SrAg2SnGe", "space_group": "I4mm", "property": "Mössbauer parameters", "of": {"nucleus": "119Sn"}, "method": {"name": "r²SCAN", "program": "dft", "known_error": "In our tests its isomer shifts missed 27 measured ones by 0.12 mm/s on average, and its splittings were typically a quarter off, and too large for tin(II)."}, "notes": ["The parameters are for atoms at rest. Velocities are for the γ ray of 23.87 keV. The splitting has the sign of eQVzz, for the excited level's tabulated quadrupole moment Q of −132 mb (Stone, IAEA, INDC(NDS)-0833, 2021).", "The isomer shift is against CaSnO₃ or SnO₂, from the density at the nucleus by a straight line that is fitted to the measured shifts of 27 sites. How well it ranks similar crystals hasn't been tested.", "Spin–orbit coupling is left out, which can move the gradients at and beside Sn. In our tests it moved some heavy elements' by next to nothing, and Bi's in Bi₂Se₃ by over half."], "structure": {"cell": {"a": 4.572, "c": 11.261}, "sites": [["Sr", "2a", 0, 0, 0], ["Ag", "4b", 0, 0.5, 0.2356], ["Sn", "2a", 0, 0, 0.3783], ["Ge", "2a", 0, 0, 0.6136]], "relaxed_in": "r²SCAN", "starting_structure": "a calculated one from the Open Quantum Materials Database"}, "values": {"sites": {"Sn": {"isomer_shift_mm_per_s": 1.93, "quadrupole_splitting_mm_per_s": -0.32, "Vzz_1e21_V_per_m2": 3.84, "asymmetry": 0, "Vzz_axis": "along c (towards a neighbouring Ge)"}}}, "ground_state": {"method": "r²SCAN", "program": "dft", "energy_above_hull_meV_per_atom": 10, "magnetic_order": "none"}, "notes_on_the_results": {"notes": ["By Löwdin's projections, Sn's valence shell holds 1.41 s and 3.07 p electrons, of which the p orbital along the axis of Vzz holds 0.91 electrons, and the two across it 1.08 each on average. These counts move charge from anions to cations, so they compare only between sites with like neighbours, and to about 0.03 electron. In our tests an imbalance of under 0.2 electron followed the gradient poorly. In a few test crystals an s electron was worth about +3.6 mm/s of shift, and a p electron −0.4."]}, "run_times": {"this_property": ["r²SCAN single point with electric field gradients (5 atoms, 3,888 k-points): 17 s on 16 vCPUs (Intel Xeon).", "r²SCAN single point with electric field gradients (5 atoms, 1,600 k-points): 26 s on 4 vCPUs (AMD EPYC).", "r²SCAN single point (5 atoms, 864 k-points): 24 s on 4 vCPUs (AMD EPYC).", "Together these used 7.9 vCPU-minutes."]}}